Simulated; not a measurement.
{"formula": "SrCa3Pd", "space_group": "Pmn2_1", "property": "Bader charges", "method": {"name": "r²SCAN+rVV10, with Bader's analysis of the density", "program": "our DFT code", "known_error": "In our tests on over 100 crystals, our DFT code's and VASP's mean charges of an element differed by 0.01 e in the median, and by about 0.3 e at most, in perchlorates, where our DFT code's match a calculation with all the electrons."}, "notes": ["Sites are numbered by element in the order of the structure's list, and are given only where an element's atoms differ by 0.05 e or more.", "A Bader charge is not an oxidation state: in a salt it's usually smaller, and in an alloy it also counts how the atoms share the space.", "Our own script averages the atoms' charges, and gives any maximum of the density on a bond between two like atoms of a non-metal or metalloid to those atoms.", "Electrons between the atoms, as in an electride, count as an atom's unless the density has a maximum there."], "structure": {"cell": {"a": 8.071, "b": 7.035, "c": 6.748}, "sites": [["Sr", "2a", 0, 0.1609, 0], ["Ca", "2a", 0, 0.8292, 0.4958], ["Ca", "4b", 0.2483, 0.3399, 0.4946], ["Pd", "2a", 0, 0.5104, 0.2487]], "relaxed_in": "r²SCAN+rVV10", "starting_structure": "a calculated one from the Alexandria database"}, "values": {"mean_charges_e": {"Sr": 0.96, "Ca": 0.69, "Pd": -3.02}, "charges_of_unlike_sites_e": {"Ca1": 0.06, "Ca2": 1.0}, "mean_basin_volumes_Å3": {"Sr": 31.8, "Ca": 32.1, "Pd": 63.5}}, "ground_state": {"method": "r²SCAN+rVV10", "program": "our DFT code", "energy_above_hull_meV_per_atom": 44, "magnetic_order": "none"}, "run_times": {"this_property": ["Our DFT code, r²SCAN+rVV10 single point with Bader charges (10 atoms, 240 k-points): 22 s on 16 vCPUs (Intel Xeon)."]}}